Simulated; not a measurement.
{"material": "amorphous Si₉₃Al₇ oxynitride with 48% N", "nominal_atomic_percent": {"Al": 2.71, "N": 29.43, "O": 31.88, "Si": 35.98}, "how_its_cells_were_made": "The learned potential PET-MAD-S 1.6 cooled 6 melts of about 97 atoms (starting temperature 3900 to 4300 K) at 86 to 94 K/ps, with its pressure corrected to DFT's, to 45% of their starting temperature, and then to 300 K in a few ps. VASP, in r²SCAN+rVV10 without spin, then relaxed each glass's atoms and volume at 0 K. Springs kept the hot anions from pairing. So fast a quench leaves more disorder than a real glass has, and the composition may really crystallise or unmix.", "cell": "Number 5 of 6. One cell's values scatter about the glass's.", "atoms_in_the_cell": {"Al": 2, "N": 28, "O": 31, "Si": 35}, "structure": {"method": "A learned potential's quench, last relaxed in r²SCAN+rVV10 by our DFT code.", "cubic_cell_side_angstrom": 10.317, "positions_angstrom": {"Al": [[8.3, 2.36, 3.22], [8.49, 8.86, 10.11]], "N": [[7.33, 9.19, 3.74], [4.74, 4.83, 3.12], [9.33, 2.91, 1.67], [1.88, 8.95, 5.58], [8.03, 8.71, 8.25], [6.89, 5.08, 8.33], [8.44, 5.63, 6.11], [9.32, 8.97, 5.71], [8.79, 1.4, 5.08], [6.56, 7.61, 5.81], [3.67, 0.47, 6.4], [4.17, 6.17, 9.07], [2.85, 8.2, 7.98], [3.07, 7.08, 3.99], [2.77, 10.13, 3.21], [1.48, 6.17, 9.31], [3.98, 2.99, 7.8], [3.09, 6.23, 1.31], [6.59, 2.77, 6.8], [5.36, 0.38, 1.81], [1.24, 1.95, 6.74], [0.3, 7.58, 7.27], [4.55, 8.8, 0.04], [7.18, 8.89, 1.03], [0.46, 6.51, 4.73], [5.34, 7.54, 2.63], [3.89, 3.03, 5.37], [6.52, 10.28, 6.3]], "O": [[10.2, 9.76, 3.46], [10.25, 10.16, 8.02], [4.64, 8.96, 4.79], [2.28, 4.56, 4.06], [8.03, 0.84, 2.51], [7.41, 2.67, 9.64], [0.8, 0.86, 1.52], [9.98, 5.57, 1.0], [0.94, 1.74, 4.05], [6.25, 0.39, 9.44], [0.4, 2.01, 9.54], [6.87, 6.05, 4.03], [8.83, 0.53, 0.01], [8.27, 1.2, 7.82], [5.4, 8.42, 7.95], [6.27, 6.59, 0.17], [5.27, 3.95, 10.02], [2.3, 5.93, 6.5], [9.16, 6.23, 8.98], [5.19, 1.04, 4.21], [2.27, 0.35, 8.4], [6.94, 3.33, 3.72], [7.39, 4.88, 1.71], [4.02, 1.49, 10.13], [3.49, 2.4, 2.76], [2.75, 3.91, 10.07], [8.96, 3.8, 7.9], [10.0, 8.1, 0.1], [10.24, 3.8, 5.41], [5.5, 5.06, 6.05], [9.19, 4.85, 3.42]], "Si": [[2.87, 5.58, 10.16], [3.98, 6.39, 2.65], [6.72, 8.73, 7.13], [5.05, 3.56, 6.51], [0.17, 2.22, 5.4], [6.81, 5.96, 5.72], [3.02, 8.76, 4.3], [0.42, 7.99, 5.6], [3.64, 3.67, 3.79], [5.04, 0.1, 5.5], [3.99, 3.03, 9.53], [4.22, 7.89, 8.92], [8.82, 9.9, 4.38], [6.26, 7.9, 4.1], [1.13, 0.44, 3.05], [7.39, 3.43, 8.2], [0.87, 1.13, 8.25], [5.67, 5.46, 9.49], [6.92, 10.02, 2.26], [2.61, 9.62, 7.11], [3.05, 2.1, 6.61], [2.09, 5.97, 4.86], [6.44, 4.71, 3.04], [9.03, 4.58, 1.81], [9.5, 8.86, 7.43], [9.64, 5.24, 4.91], [4.96, 0.18, 0.14], [7.49, 1.37, 6.39], [8.54, 5.38, 7.82], [5.78, 7.92, 0.99], [7.65, 1.12, 9.33], [4.16, 0.92, 2.93], [10.32, 6.55, 10.06], [10.01, 1.7, 0.67], [1.77, 6.88, 7.78]]}}, "density": {"method": "The volume that VASP's r²SCAN+rVV10 gave after the learned potential's quench.", "known_error": "It was 4% from the measured density (root mean square) in 45 oxide glasses and dense films.", "g_per_cm3": 2.91}, "thermal_conductivity": {"method": "Calculated by the harmonic theory of Allen and Feldman, in r²SCAN+rVV10 without spin, by our plane-wave PAW DFT code. That relaxed the cell's atoms again at its volume, to 0.003 eV/Å, and found its force constants by perturbation theory, at 500 eV and Γ. They were interpolated to 4×4×4 wavevectors, with the long-ranged forces of the Born charges. A mode's diffusivity sums its couplings to the others by the heat flux, and we gave that sum's delta function a Gaussian's standard deviation of 1.8 meV, which is four spacings of the lower half of the modes. The modes have Bose–Einstein statistics, and the structure is frozen at every temperature. Anharmonicity, the long free paths of sound waves, any electrons' heat and a film's interfaces are left out.", "known_error": "It usually reads low, and it failed its check on films. For about 55 bulk oxide glasses at room temperature, it gave a median 0.8 of the measured value, and 0.65 to 1.1 for eight in ten. About a quarter of those were measured as diffusivities, which we multiplied by our own heat capacities. For 19 oxide and nitride films the median was 0.8 too, but that range was 0.5 to 1.6, and it predicted the changes between one laboratory's films no better than assuming none. In–Zn and In–Ga–Zn oxides read 0.45 to 0.75, and no oxide of Hf or Zr could be checked. Other temperatures are nearly unchecked, and the cold values can be much lower still, as Si₃N₄'s was at 100 K.", "at_300_k_w_per_m_k": 1.23, "along_x_y_and_z_at_300_k_w_per_m_k": [1.18, 1.31, 1.21], "by_temperature_w_per_m_k": {"100 K": 0.467, "150 K": 0.742, "200 K": 0.953, "250 K": 1.11, "300 K": 1.23, "400 K": 1.4, "500 K": 1.5, "600 K": 1.56}}, "dielectric_response": {"method": "Perturbation theory in r²SCAN+rVV10 by our DFT code, on a shifted 2×2×2 mesh, with the ions' part from the harmonic modes at Γ. One soft mode can dominate that part in a cell.", "known_error": "These weren't themselves checked against measurements. In 356 oxide cells both constants were a median 2% above those of a method in VASP, whose static constant erred by about 25% against measured oxides. That one was 1.6 to 1.8 times too high for five of nine films with much La or Zr, and only 0.4 to 0.6 of the four highest measured constants, those of Nb₂O₅, SrTa₂O₆, LaLuO₃ and a bismuth borate.", "electronic_dielectric_constant": 3.22, "static_dielectric_constant": 8.12, "mean_born_charges_e": {"Al": 2.84, "N": -2.24, "O": -1.88, "Si": 3.29}}, "run_times": ["r²SCAN+rVV10 relaxation, perturbation theory with a field and Allen–Feldman sums in our DFT code (96 atoms): 365 s on 16 vCPUs (AMD EPYC)."]}